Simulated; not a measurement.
{"formula": "Cu3VSeS3", "space_group": "R3m", "property": "second-order optical susceptibility", "method": {"name": "r²SCAN perturbation theory to third order, for the electrons at low frequency with the ions held", "program": "The DFT code, with our own scripts for the figures over directions", "known_error": "In our tests on CdTe, ZnGeP₂, GaAs and ZnO, whose gaps in r²SCAN are under 1.5 eV, the largest entries were 1.2, 1.2, 1.35 and 3.2 times those measured with infrared light (ZnO's by Zu et al., arXiv:2304.14532), and a smaller entry was far rougher."}, "notes": ["The response has local fields but no excitons, and keeps r²SCAN's own gap, which is about 1.3 eV on its k-mesh, though a mesh can miss the band edges.", "d is half of χ⁽²⁾, in Voigt's notation with x along a and z along c. Symmetry, and Kleinman's at low frequency, gives the entries that aren't listed, and all change sign in the inverted crystal.", "A powder's d is Kurtz and Perry's root mean square over orientations, which ignores phase matching. The largest d is a size, without its sign.", "Copper's filled 3d levels lie too high in r²SCAN, which often makes the gap far too narrow, so the electrons' response may be several times too large.", "The remaining notes are on the crystal's structure and ground state.", "r²SCAN puts Cu's and Ag's filled d levels too high, so such a compound's gap is typically 0.6 to 1.1 eV too narrow, and can close."], "structure": {"cell": {"a": 7.747, "c": 9.223}, "sites": [["Cu", "9b", 0.1639, 0.8361, 0], ["V", "3a", 0, 0, 0.169], ["Se", "3a", 0, 0, 0.4227], ["S", "9b", 0.1788, 0.8212, 0.7544]], "relaxed_in": "r²SCAN", "starting_structure": "a guess, made by putting other elements into another crystal's structure, and relaxing or resizing it with learned potentials"}, "values": {"powder_d_pm_per_V": 6.1, "largest_d_with_pump_and_harmonic_polarised_alike_pm_per_V": 8.56, "light_polarised_for_that_d": "at θ = 59° from z and φ = −30° from x", "d_pm_per_V": {"d31": -5.75, "d22": -3.11, "d33": -0.49}, "refractive_indices_for_light_polarised": {"across c": 2.655, "along c": 2.67}, "miller_ratio_pm_per_V": 0.027}, "ground_state": {"method": "r²SCAN", "program": "dft", "energy_above_hull_meV_per_atom": 0, "magnetic_order": "none"}, "notes_on_the_results": {"notes": ["Miller's ratio is the powder's d over the cube of the mean linear susceptibility. The run bounds its own numerical error at 0.01 pm/V in an entry of d."]}, "run_times": {"this_property": ["r²SCAN DFPT Raman tensors and χ⁽²⁾ with their ground state (8 atoms, 5×5×5 k-mesh, 6×6×6 k-mesh for the density and further k-points of its own for the field's response): 56 s on 16 vCPUs (AMD EPYC)."]}}